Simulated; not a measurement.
{"formula": "Y2ZrZn3", "space_group": "P-3m1", "property": "magnetic ground state among collinear orders", "method": {"name": "r²SCAN", "program": "dft", "known_error": "On metals with no moment on V to Ni or in an f shell in our tests, it told rightly whether a magnet has a net moment or is an antiferromagnet in 4 of 7, gave moments to 7 of 18 that have no magnetic order, and made weak magnets' moments several times too large. Its competing phases and elements may have used any of our builds. Put on one zero, their energies agreed within 0.13 meV per atom in nine of ten, but about one magnetic run in fifty ended in another state."}, "notes": ["The moments are spins alone, and a site's is that within a sphere whose radius is about 0.4 of its atom's shortest bond.", "r²SCAN can give a metal moments that are too large, or that the real one lacks, and can choose the wrong order."], "caution": "Some of these results are doubtful; see the notes after them.", "values": {"magnetic_order": "antiferromagnetic", "kind_of_order_is_decided_in_this_method": true, "net_moment_μB_per_formula_unit": 0.0, "site_moments_μB": {"Zr": [0.66, -0.66]}, "list_of_orders": [{"order": "the ground state's order (spins opposed in 2/3 of the Zr–Zr pairs at 4.93 Å and all at 6.03 Å)", "energy_meV_per_magnetic_atom": -41}, {"order": "spins opposed in 2/3 of the Zr–Zr pairs at 4.93 Å and none at 6.03 Å", "energy_meV_per_magnetic_atom": -8.7}, {"order": "parallel spins (0.5 μB on Zr)", "energy_meV_per_magnetic_atom": 0}, {"order": "spins opposed in none of the Zr–Zr pairs at 4.93 Å and all at 6.03 Å", "energy_meV_per_magnetic_atom": 18.2}]}, "structure": {"cell": {"a": 4.923, "c": 6.046}, "sites": [["Y", "2d", "1/3", "2/3", 0.3221], ["Zr", "1a", 0, 0, 0], ["Zn", "1b", 0, 0, 0.5], ["Zn", "2d", "1/3", "2/3", 0.8338]], "relaxed_in": "r²SCAN", "starting_structure": "a calculated one from the Alexandria database"}, "ground_state": {"method": "r²SCAN", "program": "dft", "energy_above_hull_meV_per_atom": 49}, "notes_on_the_results": {"notes": ["By their coarse meshes of k-points, the list's energies can be several meV off.", "Spins are opposed in 2/3 of the Zr–Zr pairs at 4.92 Å and in all at 6.05 Å. The spins form alternating (011) layers, 3.5 Å apart.", "This is the lowest state found from five collinear starts. The list's distances and energies, per Zr, are from rougher runs with fewer k-points, on the structure relaxed from parallel spins. With the two compared states relaxed and with the full k-points, this state lies 43 meV per Zr below parallel spins. The list leaves out the state without moments, which lies at +28.", "In its magnetic order, a distortion strains the crystal by up to 0.3% and shifts atoms by up to 0.01 Å, which is averaged out in the structure that is given."]}}